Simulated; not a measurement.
{"material": "amorphous Al₅₁Hf₄₉ oxide", "family": "amorphous high-κ oxides", "design": {"base": "Hf", "second": "Al", "second_percent": 51, "third": null, "third_percent": 0, "fourth": null, "fourth_percent": 0, "nitrogen": 0}, "nominal_atomic_percent": {"Al": 18.58, "Hf": 17.85, "O": 63.57}, "method": "One cell of this glass, which learned potentials quenched from the melt and DFT then relaxed. One cell's values scatter about the glass's. Springs kept the hot anions from pairing. So fast a quench leaves more disorder than a real glass has, and the composition may really crystallise or unmix. VASP then calculated the cells in r²SCAN+rVV10 at one k-point, without spin. A cell counts as relaxed if no force is over 0.15 eV/Å. A learned potential proposes how the ions follow a strain or a field, and directions in which it slides are pinned. That can leave one cell's modulus a fifth too high. The moduli are Voigt's averages, an upper bound. Neighbours are counted within 1.32 times the cation's usual distance to its three nearest anions, and their means are over the cations. The mean bond length averages each kind of bond's median. The formation energy is from the elements' crystals and molecules, whose runs had their own cutoff and k-meshes, with no correction. The electrons' responses are plain r²SCAN's. The spectrum is of independent electrons on a finer mesh, with the empty bands raised by HSE06's shift. Tauc's line is fitted where α is 30,000 to 200,000 per cm, and no gap is given where it ends well below the cells' lowest transitions. The index is at 633 nm, from ε∞ in a finite field, with that spectrum's dispersion.", "check_against_measurements": {"summary": "Against measurements on dense films and bulk glasses of oxides and oxynitrides, this method's mean error, and its root-mean-square error in a change, were: density 1% low and 5% (45 cases); Young's modulus 18% low and 21% (29 cases); index 1% high and 3% (34 cases); dielectric constant κ 3% low and 37% (76 cases); Tauc gap 13% low and 23% (31 cases, and 1 with no value). Over amorphous materials of all sorts, they were 1% high and 2% for 50 bond lengths, and 1% high and 13% for 53 coordination numbers. No formation energy or thermal conductivity was compared.", "properties": {"density": {"bar": "met", "least_change_taken_as_resolved": "12%"}, "Young's modulus": {"bar": "missed, with an error in a change of 21% (23% among films), against a bar of 11% and 64% for predicting no change", "least_change_taken_as_resolved": "26%"}, "refractive index": {"bar": "missed, with an error in a change of 4.1% among films, against a bar of 3.5% and 19% for predicting no change", "least_change_taken_as_resolved": "7%"}, "dielectric constant κ": {"bar": "missed, with an error in a change of 37% (45% among films), against a bar of 15% and 90% for predicting no change", "least_change_taken_as_resolved": "57%"}, "Tauc gap": {"bar": "missed, with an error in a change of 23%, against a bar of 9% and 39% for predicting no change", "least_change_taken_as_resolved": "26%"}, "mean bond length": {"bar": "missed, with an error in a change of 2.7% among films, against a bar of 2% and 22% for predicting no change", "least_change_taken_as_resolved": "4%"}, "mean coordination number": {"bar": "missed, with an error in a change of 13% (15% among films), against a bar of 10% and 69% for predicting no change", "least_change_taken_as_resolved": "17%"}}}, "atoms_in_the_cell": {"Al": 18, "Hf": 17, "O": 61}, "density_g_per_cm3": 6.75, "youngs_modulus_gpa": 168.041, "mean_coordination": 5.6, "mean_bond_length_angstrom": 1.999, "formation_energy_ev_per_atom": -3.477, "static_dielectric_constant": 13.879, "refractive_index": 1.905, "tauc_gap_ev": 5.65, "bulk_modulus_gpa": 124.741, "shear_modulus_gpa": 65.873, "electronic_dielectric_constant": 3.546, "hse06_gap_between_levels_at_gamma_ev": 5.32, "failures": [], "structure_from_the_learned_potential": {"cubic_cell_side_angstrom": 10.369, "positions_angstrom": {"Al": [[9.09, 7.95, 8.901], [2.007, 7.374, 4.252], [3.611, 7.414, 10.035], [10.065, 8.797, 4.953], [0.983, 5.39, 10.08], [4.696, 7.422, 5.221], [3.796, 5.934, 2.617], [1.219, 2.622, 8.487], [8.246, 9.808, 0.334], [8.84, 6.549, 1.028], [8.831, 2.184, 0.669], [6.136, 9.911, 4.957], [7.35, 8.172, 3.028], [3.148, 9.505, 5.961], [0.341, 1.122, 2.094], [7.276, 5.069, 3.319], [9.861, 10.182, 7.792], [4.942, 3.544, 3.69]], "Hf": [[3.215, 0.009, 9.625], [8.651, 4.602, 8.724], [5.834, 5.379, 0.25], [2.377, 4.555, 5.393], [0.806, 4.414, 2.53], [7.712, 7.304, 6.038], [1.166, 6.894, 7.506], [3.861, 1.737, 6.607], [6.088, 9.213, 8.023], [5.961, 0.701, 1.871], [9.555, 4.834, 5.304], [0.543, 1.618, 5.617], [6.049, 2.293, 9.288], [3.255, 2.697, 1.107], [2.721, 9.256, 2.45], [8.175, 2.233, 3.875], [4.958, 5.086, 7.477]], "O": [[4.706, 0.383, 5.445], [6.667, 3.565, 4.219], [2.115, 6.59, 9.368], [7.892, 5.406, 0.091], [9.98, 1.142, 3.691], [9.927, 10.186, 6.022], [7.547, 6.593, 2.226], [0.141, 1.422, 7.817], [4.621, 8.846, 9.401], [4.129, 3.413, 5.297], [8.425, 9.777, 8.806], [5.495, 5.055, 2.702], [6.513, 4.346, 8.727], [7.589, 2.303, 1.906], [2.546, 8.881, 0.401], [2.014, 2.837, 6.851], [0.718, 5.119, 6.606], [4.539, 1.233, 0.176], [8.907, 8.117, 0.291], [0.032, 5.8, 1.227], [4.829, 6.254, 9.087], [9.76, 7.409, 6.174], [3.599, 6.16, 4.502], [6.918, 0.675, 0.025], [2.072, 0.882, 1.942], [9.035, 4.24, 3.25], [5.676, 0.84, 7.935], [9.915, 6.309, 8.962], [5.811, 6.255, 6.098], [4.438, 6.624, 1.063], [9.097, 2.851, 5.636], [3.092, 5.612, 7.028], [0.947, 5.824, 4.181], [0.943, 8.781, 3.709], [6.033, 8.189, 4.25], [4.572, 9.746, 2.207], [8.534, 8.49, 4.228], [0.982, 3.341, 4.417], [4.958, 3.629, 0.302], [3.019, 4.242, 2.936], [8.199, 2.709, 9.491], [7.466, 7.556, 8.14], [3.018, 0.081, 7.656], [2.504, 7.17, 2.499], [0.291, 3.971, 9.124], [9.569, 0.528, 0.841], [2.037, 4.327, 0.744], [4.656, 2.207, 2.59], [0.291, 8.69, 8.328], [7.997, 5.968, 4.607], [2.238, 0.641, 5.366], [4.613, 8.503, 6.68], [4.558, 3.088, 7.944], [7.127, 9.344, 6.291], [10.351, 2.786, 1.503], [1.918, 8.048, 6.081], [7.271, 9.403, 1.811], [6.855, 0.697, 3.863], [8.352, 5.228, 6.91], [3.46, 8.634, 4.366], [2.25, 1.903, 9.729]]}}, "structure_relaxed_by_dft": {"cubic_cell_side_angstrom": 10.342, "positions_angstrom": {"Al": [[9.072, 7.926, 8.868], [1.998, 7.349, 4.24], [3.606, 7.407, 10.008], [10.035, 8.768, 4.946], [0.981, 5.389, 10.059], [4.676, 7.397, 5.219], [3.785, 5.913, 2.602], [1.22, 2.624, 8.467], [8.226, 9.781, 0.328], [8.816, 6.534, 1.03], [8.832, 2.191, 0.655], [6.116, 9.875, 4.951], [7.323, 8.147, 3.02], [3.148, 9.485, 5.95], [0.348, 1.107, 2.085], [7.256, 5.039, 3.296], [9.831, 10.162, 7.766], [4.918, 3.527, 3.683]], "Hf": [[3.193, 0.017, 9.611], [8.625, 4.588, 8.692], [5.831, 5.381, 0.265], [2.366, 4.537, 5.388], [0.808, 4.411, 2.524], [7.674, 7.27, 6.024], [1.169, 6.862, 7.477], [3.863, 1.735, 6.595], [6.112, 9.218, 8.033], [5.941, 0.685, 1.852], [9.521, 4.825, 5.279], [0.539, 1.618, 5.602], [6.025, 2.3, 9.264], [3.257, 2.7, 1.111], [2.709, 9.218, 2.446], [8.151, 2.211, 3.859], [4.928, 5.07, 7.473]], "O": [[4.694, 0.391, 5.422], [6.646, 3.543, 4.2], [2.114, 6.579, 9.344], [7.892, 5.372, 0.099], [9.957, 1.134, 3.678], [9.894, 10.162, 6.003], [7.502, 6.573, 2.206], [0.145, 1.425, 7.794], [4.612, 8.839, 9.376], [4.136, 3.421, 5.308], [8.395, 9.744, 8.768], [5.478, 5.032, 2.682], [6.494, 4.354, 8.707], [7.574, 2.288, 1.88], [2.533, 8.844, 0.395], [2.012, 2.837, 6.837], [0.702, 5.082, 6.597], [4.533, 1.237, 0.177], [8.886, 8.095, 0.284], [0.031, 5.796, 1.231], [4.804, 6.241, 9.076], [9.733, 7.372, 6.156], [3.588, 6.138, 4.487], [6.883, 0.646, 10.333], [2.079, 0.865, 1.922], [9.006, 4.222, 3.228], [5.661, 0.869, 7.888], [9.893, 6.287, 8.932], [5.786, 6.226, 6.084], [4.439, 6.634, 1.071], [9.062, 2.833, 5.618], [3.071, 5.631, 7.008], [0.945, 5.811, 4.18], [0.936, 8.765, 3.697], [6.017, 8.158, 4.244], [4.565, 9.692, 2.191], [8.51, 8.459, 4.214], [0.971, 3.339, 4.403], [4.935, 3.641, 0.303], [3.026, 4.209, 2.942], [8.178, 2.695, 9.456], [7.442, 7.521, 8.14], [3.011, 0.076, 7.645], [2.479, 7.129, 2.484], [0.291, 3.961, 9.122], [9.55, 0.53, 0.827], [2.046, 4.348, 0.755], [4.646, 2.186, 2.59], [0.293, 8.671, 8.296], [7.961, 5.95, 4.578], [2.238, 0.647, 5.353], [4.616, 8.494, 6.663], [4.514, 3.093, 7.962], [7.111, 9.316, 6.283], [0.004, 2.776, 1.505], [1.904, 8.034, 6.052], [7.257, 9.371, 1.798], [6.84, 0.677, 3.849], [8.313, 5.223, 6.88], [3.457, 8.604, 4.352], [2.249, 1.915, 9.708]]}}, "run_times": ["melt and quench on the learned potential PET-MAD-S 1.6 (with VASP's single points, to correct its pressure), 4 runs (96 to 99 atoms): 5,983 to 6,423 s each on 4 vCPUs (AMD EPYC).", "r²SCAN+rVV10 relaxation in VASP, 6 runs (96 to 99 atoms): 186 to 414 s each on 16 vCPUs (AMD EPYC, Intel Xeon).", "r²SCAN response to a field in VASP, 4 runs (96 to 99 atoms): 713 to 1,411 s each on 16 vCPUs (AMD EPYC, Intel Xeon).", "r²SCAN+rVV10 force constants in VASP, 4 runs (96 to 99 atoms): 509 to 709 s each on 16 vCPUs (AMD EPYC, Intel Xeon).", "r²SCAN+rVV10 elastic constants in VASP, 6 runs (96 to 99 atoms): 682 to 1,381 s each on 16 vCPUs (AMD EPYC, Intel Xeon).", "HSE06 levels in VASP, 4 runs (96 to 99 atoms): 112 to 274 s each on 16 vCPUs (AMD EPYC, Intel Xeon).", "r²SCAN optical spectrum in VASP, 4 runs (96 to 99 atoms): 355 to 711 s each on 16 vCPUs (AMD EPYC, Intel Xeon).", "melt and quench on the learned potential PET-MAD-S 1.6, 2 runs (96 atoms): 3,528 to 3,591 s each on 4 vCPUs (Intel Xeon)."]}